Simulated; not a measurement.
{"material": "amorphous SiO₂/largely crystalline HfO₂ with an oxide layer of 75% Al and 25% Eu", "family": "dipole layers between amorphous silica and largely crystalline hafnia", "design": {"dopant": "Eu", "codopant": "Al", "share": 75}, "added_cations_1e14_per_cm2": {"Al": 5.44, "Eu": 1.81}, "method": "Learned potentials made this structure. NEP89 quenched the two films, and PET-MAD relaxed them, and then, with every mass set to 25 u, melted the middle of the stack at 5000 K, held it at 3200 K for 4.5 ps, cooled it to 1400 K in 9 ps and then to 100 K, and relaxed it. r²SCAN in VASP at 420 eV (PAW, Γ point, dipole correction) then relaxed it for up to 12 steps, towards 0.12 eV/Å. Atoms tagged 0 stayed where the potentials put them, and those tagged 2 moved as one body. A threshold shift is the vacuum step of a blank, which is the same stack with a layer of HfO₂, less this stack's. The learned potential is poor for open 4f shells, so it melted Y in place of Eu, and only the DFT relaxation tells the two apart. There Eu is trivalent, with its 4f electrons held in the core, so their levels are left out of the gap. Our DFT code has no PAW file of Eu, Gd or Yb with 4f in the core, so VASP calculated these cells. The undoped ones are our DFT code's.", "check_against_measurements": "This method missed its check: for six elements, differences between mean shifts were 0.32 V off, where 0.25 was allowed and predicting no change gives 0.44. That supports a large change's direction, and not its size. The other quantities are unchecked. Measured with Al alone, in other stacks: +40 mV for each 10¹⁴/cm² (Suarez-Segovia et al., IEEE Electron Device Letters), and +0.12 V for 0.56 nm of its oxide (Zheng et al., IEEE Transactions on Electron Devices, 2022). No measured shift was compared for Eu.", "limits": "There is no silicon channel, gate metal or fixed charge, and the layer was put at the interface by hand. The potentials have no explicit long-range electrostatics. PET-MAD's energies favour large dipoles more than r²SCAN's do, so it probably exaggerates differences between layers. The slab's free faces can set its gap. The melt's height is fixed by an assumed volume for each oxide, which the added thickness mostly repeats.", "note": "This is one small glass. Its step scatters from glass to glass by 0.6 to 1.2 V, depending on the layer, so only the mean of many is a prediction. A state's shares are of its weight inside VASP's PAW spheres, and another division would give other shares.", "zero_of_the_shifts": "The blank only adds HfO₂ to HfO₂, which should shift nothing, yet its vacuum step lies 0.26 ± 0.05 V from that of the stack with no layer, for an unknown cause. So the zero of these shifts is unsure by about that much, and those from the blank were mostly more negative than the measured ones.", "threshold_shift_of_all_cells_V": {"mean": 0.061, "standard_error": 0.088, "cells": 125, "mean_from_the_stack_with_no_layer": 0.329}, "r2SCAN": {"vacuum_step_hafnia_less_silica_eV": -1.142, "slab_gap_eV": 4.046, "highest_filled_state_shares": {"Si": 0.0, "O": 0.96, "Hf": 0.04, "Al": 0.0, "Eu": 0.0}, "lowest_empty_state_shares": {"Si": 0.0, "O": 0.18, "Hf": 0.79, "Al": 0.0, "Eu": 0.03}, "threshold_shift_V": -0.099, "largest_force_left_eV_per_angstrom": 0.11, "dopants": {"Al": {"effective_coordination_number": 4.15, "oxygen_bond_angstrom": 1.792, "share_of_its_oxygens_on_Si": 0.17, "share_of_its_oxygens_on_Hf": 0.78}, "Eu": {"effective_coordination_number": 5.38, "oxygen_bond_angstrom": 2.348, "share_of_its_oxygens_on_Si": 0.38, "share_of_its_oxygens_on_Hf": 0.69}}, "Si_O_Si_bridges": 44, "oxygens_on_one_Si": 8, "O_O_bonds": 0}, "structure_from_the_learned_potentials": {"cell_angstrom": [10.5, 10.5, 29.0], "elements": "Si Si O O O O Si Si O Si Si Si O O Si O O O O O Si Si Si O Si Si O O Si Si O Si O O O O O Si Si O O O O O O O O O O O Si O Si O O O Si O O O Si O O O O O O O O Si Si O O O O O Hf Hf Hf O O O Hf O O O O O Hf O Hf O Hf O O O O Hf O O Hf O Hf Hf Hf O O Hf Hf O Hf O O O O O Hf O O O O O Hf Hf Hf O Hf O Hf O O O O O O Hf O O O O O Hf O Hf Al O O Al O O O Al O Eu O Al O O Al O O Eu Al O", "tags": "11101110100010000010101010011111000100001110011001001010010111100110010111211111121212222121212112221222111211222212111221212112221111222222112111111111111111111111", "positions_angstrom": [[1.665, 0.018, 12.596], [8.13, 1.043, 9.391], [2.063, 5.738, 9.776], [2.651, 1.291, 7.389], [2.093, 10.48, 11.012], [6.384, 8.974, 12.221], [4.913, 8.164, 12.211], [8.625, 1.405, 6.28], [7.907, 6.636, 12.639], [2.862, 2.906, 7.32], [1.826, 6.92, 8.673], [10.411, 3.842, 6.23], [3.139, 5.55, 13.454], [6.499, 3.457, 7.553], [7.624, 4.631, 7.597], [4.256, 3.054, 6.398], [7.015, 5.874, 6.773], [8.949, 10.359, 5.857], [5.59, 6.876, 11.445], [7.37, 8.236, 5.732], [9.423, 0.783, 12.167], [3.783, 0.12, 7.427], [2.726, 4.297, 10.168], [3.461, 9.398, 6.396], [7.076, 7.586, 11.631], [7.291, 8.768, 8.938], [8.755, 1.414, 7.923], [8.256, 0.542, 13.311], [1.625, 5.097, 13.995], [8.072, 3.93, 10.39], [0.666, 4.634, 12.775], [4.348, 4.622, 12.846], [2.096, 7.242, 5.526], [6.136, 8.044, 8.048], [7.091, 1.838, 5.794], [4.522, 3.168, 13.584], [9.135, 4.276, 7.143], [0.604, 6.722, 6.014], [6.324, 7.329, 6.584], [3.176, 3.6, 8.778], [1.956, 1.509, 13.158], [0.064, 10.225, 12.609], [7.566, 2.432, 9.998], [7.843, 4.937, 9.161], [9.776, 2.42, 5.648], [7.764, 7.932, 10.235], [1.714, 8.333, 9.495], [1.421, 3.504, 6.813], [3.222, 7.095, 7.849], [9.649, 4.138, 10.647], [3.409, 7.758, 6.371], [8.639, 8.682, 7.979], [7.307, 5.164, 13.071], [4.869, 7.239, 5.862], [3.795, 8.669, 11.2], [10.0, 7.893, 5.749], [8.78, 8.806, 6.33], [10.006, 2.278, 12.294], [7.026, 10.352, 9.186], [7.227, 4.262, 11.723], [0.26, 3.56, 11.664], [5.707, 5.348, 13.486], [1.605, 3.303, 10.797], [5.224, 0.85, 7.202], [3.758, 9.966, 8.888], [0.834, 6.266, 14.712], [3.965, 4.434, 11.255], [0.204, 5.249, 5.393], [0.657, 6.54, 7.631], [2.832, 9.37, 10.098], [5.748, 2.313, 6.681], [9.076, 0.489, 10.6], [2.452, 1.666, 16.438], [1.385, 4.119, 18.027], [7.835, 2.498, 23.601], [8.486, 0.474, 18.368], [7.614, 6.264, 18.091], [5.102, 4.207, 19.456], [2.803, 8.868, 17.63], [7.399, 10.15, 15.79], [0.704, 1.234, 17.977], [2.585, 6.002, 23.595], [10.114, 7.615, 19.447], [10.276, 2.501, 23.544], [9.379, 6.72, 17.133], [7.837, 5.996, 23.596], [2.578, 9.502, 23.599], [10.23, 7.753, 21.587], [8.981, 7.75, 23.174], [6.055, 7.704, 17.781], [6.394, 9.498, 22.074], [6.738, 4.29, 18.422], [8.982, 0.747, 23.176], [1.013, 5.929, 19.915], [7.508, 4.244, 21.785], [6.898, 5.697, 16.238], [9.518, 8.582, 14.911], [3.728, 0.749, 23.174], [4.98, 0.748, 21.589], [7.51, 0.745, 21.788], [3.037, 2.208, 14.581], [4.981, 7.747, 21.587], [3.728, 7.75, 23.171], [3.731, 4.25, 23.176], [10.102, 0.844, 19.538], [8.962, 5.822, 19.615], [1.073, 7.663, 18.042], [1.145, 6.002, 22.068], [7.078, 9.608, 17.772], [6.021, 6.149, 19.939], [6.395, 5.996, 22.073], [7.509, 7.749, 21.786], [4.98, 4.248, 21.591], [10.232, 0.749, 21.588], [8.94, 2.613, 19.661], [10.277, 6.002, 23.541], [2.368, 5.916, 18.228], [4.234, 8.973, 16.222], [0.994, 2.502, 19.974], [2.258, 7.753, 21.78], [2.26, 0.752, 21.783], [0.419, 9.496, 19.93], [6.394, 2.495, 22.074], [7.524, 2.413, 18.186], [1.142, 9.502, 22.069], [2.391, 9.52, 13.612], [4.747, 0.827, 19.474], [10.273, 9.502, 23.544], [1.145, 2.501, 22.071], [2.583, 2.502, 23.6], [5.877, 9.442, 19.802], [3.689, 2.589, 19.056], [8.965, 3.953, 17.422], [6.16, 2.406, 19.941], [5.019, 9.498, 23.542], [8.982, 4.246, 23.172], [5.025, 2.498, 23.548], [5.027, 6.002, 23.547], [7.83, 9.498, 23.607], [2.259, 4.251, 21.785], [3.541, 7.534, 19.069], [10.165, 4.198, 19.291], [10.231, 4.247, 21.586], [0.252, 7.61, 15.979], [8.968, 10.188, 14.83], [4.587, 8.065, 13.801], [8.33, 8.322, 18.809], [0.912, 0.678, 16.342], [3.182, 10.381, 18.814], [2.005, 3.856, 14.935], [2.78, 6.847, 16.499], [5.197, 7.732, 19.648], [8.146, 4.403, 14.194], [4.92, 6.77, 15.902], [5.975, 0.84, 17.887], [2.054, 2.437, 18.263], [7.099, 2.693, 16.134], [4.155, 5.111, 17.986], [3.834, 9.492, 14.584], [1.368, 9.473, 16.324], [4.498, 0.626, 14.527], [6.522, 1.337, 14.592], [7.932, 4.266, 15.929], [10.029, 0.91, 15.401]]}, "structure_after_r2SCAN": {"cell_angstrom": [10.5, 10.5, 29.0], "elements": "Si Si O O O O Si Si O Si Si Si O O Si O O O O O Si Si Si O Si Si O O Si Si O Si O O O O O Si Si O O O O O O O O O O O Si O Si O O O Si O O O Si O O O O O O O O Si Si O O O O O Hf Hf Hf O O O Hf O O O O O Hf O Hf O Hf O O O O Hf O O Hf O Hf Hf Hf O O Hf Hf O Hf O O O O O Hf O O O O O Hf Hf Hf O Hf O Hf O O O O O O Hf O O O O O Hf O Hf Al O O Al O O O Al O Eu O Al O O Al O O Eu Al O", "tags": "11101110100010000010101010011111000100001110011001001010010111100110010111211111121212222121212112221222111211222212111221212112221111222222112111111111111111111111", "positions_angstrom": [[1.531, -0.006, 12.519], [8.111, 1.049, 9.37], [2.002, 5.725, 9.764], [2.651, 1.291, 7.389], [2.004, 10.503, 10.947], [6.307, 8.964, 12.198], [4.835, 8.167, 12.162], [8.625, 1.405, 6.28], [7.796, 6.601, 12.607], [2.862, 2.906, 7.32], [1.826, 6.92, 8.673], [10.411, 3.842, 6.23], [3.03, 5.611, 13.577], [6.499, 3.457, 7.553], [7.624, 4.631, 7.597], [4.256, 3.054, 6.398], [7.015, 5.874, 6.773], [8.949, 10.359, 5.857], [5.511, 6.886, 11.374], [7.37, 8.236, 5.732], [9.322, 0.751, 12.115], [3.783, 0.12, 7.427], [2.601, 4.257, 10.14], [3.461, 9.398, 6.396], [7.002, 7.584, 11.601], [7.291, 8.768, 8.938], [8.755, 1.414, 7.923], [8.041, 0.499, 13.106], [1.456, 5.124, 13.971], [7.975, 3.913, 10.384], [0.762, 4.553, 12.634], [4.165, 4.632, 12.878], [2.096, 7.242, 5.526], [6.136, 8.044, 8.048], [7.091, 1.838, 5.794], [4.343, 3.183, 13.625], [9.135, 4.276, 7.143], [0.604, 6.722, 6.014], [6.324, 7.329, 6.584], [3.176, 3.6, 8.778], [1.802, 1.488, 13.112], [-0.058, 10.174, 12.547], [7.493, 2.412, 9.985], [7.843, 4.937, 9.161], [9.776, 2.42, 5.648], [7.749, 7.938, 10.241], [1.678, 8.344, 9.455], [1.421, 3.504, 6.813], [3.222, 7.095, 7.849], [9.53, 4.128, 10.705], [3.409, 7.758, 6.371], [8.639, 8.682, 7.979], [7.134, 5.153, 13.001], [4.869, 7.239, 5.862], [3.723, 8.691, 11.168], [10.0, 7.893, 5.749], [8.78, 8.806, 6.33], [9.918, 2.24, 12.294], [7.026, 10.352, 9.186], [7.041, 4.253, 11.653], [0.19, 3.481, 11.607], [5.544, 5.361, 13.414], [1.451, 3.206, 10.617], [5.224, 0.85, 7.202], [3.758, 9.966, 8.888], [0.458, 6.245, 14.487], [3.744, 4.412, 11.317], [0.204, 5.249, 5.393], [0.657, 6.54, 7.631], [2.777, 9.393, 10.063], [5.748, 2.313, 6.681], [9.113, 0.511, 10.516], [2.041, 1.631, 16.316], [0.928, 4.143, 17.855], [7.301, 2.522, 23.363], [7.973, 0.48, 18.189], [7.194, 6.293, 17.909], [4.625, 4.245, 19.216], [2.348, 8.918, 17.468], [6.99, 10.163, 15.595], [0.195, 1.267, 17.754], [2.051, 6.027, 23.357], [9.638, 7.633, 19.204], [9.743, 2.525, 23.306], [9.092, 6.668, 17.057], [7.303, 6.021, 23.358], [2.044, 9.526, 23.361], [9.696, 7.778, 21.349], [8.447, 7.774, 22.936], [5.624, 7.683, 17.608], [5.86, 9.522, 21.836], [6.259, 4.308, 18.196], [8.448, 0.771, 22.938], [0.513, 5.96, 19.686], [6.974, 4.269, 21.546], [6.593, 5.714, 16.056], [9.124, 8.534, 14.804], [3.195, 0.773, 22.936], [4.447, 0.772, 21.351], [6.976, 0.77, 21.55], [2.801, 2.205, 14.571], [4.447, 7.771, 21.349], [3.195, 7.775, 22.933], [3.197, 4.274, 22.938], [9.599, 0.86, 19.311], [8.463, 5.846, 19.449], [0.662, 7.746, 17.894], [0.611, 6.027, 21.83], [6.586, 9.635, 17.542], [5.518, 6.153, 19.729], [5.861, 6.021, 21.835], [6.975, 7.773, 21.548], [4.447, 4.272, 21.353], [9.698, 0.773, 21.35], [8.458, 2.623, 19.473], [9.744, 6.026, 23.303], [1.882, 5.951, 18.025], [3.854, 8.947, 16.142], [0.504, 2.511, 19.754], [1.725, 7.778, 21.542], [1.726, 0.776, 21.544], [-0.106, 9.521, 19.706], [5.86, 2.519, 21.836], [7.044, 2.419, 18.034], [0.608, 9.527, 21.831], [2.248, 9.467, 13.501], [4.262, 0.868, 19.253], [9.739, 9.527, 23.305], [0.612, 2.526, 21.833], [2.05, 2.526, 23.362], [5.38, 9.466, 19.57], [3.215, 2.632, 18.85], [8.559, 3.961, 17.303], [5.658, 2.443, 19.723], [4.486, 9.522, 23.304], [8.448, 4.271, 22.933], [4.492, 2.522, 23.31], [4.493, 6.026, 23.309], [7.296, 9.522, 23.369], [1.726, 4.275, 21.546], [3.091, 7.544, 18.828], [9.68, 4.227, 19.092], [9.698, 4.272, 21.348], [-0.088, 7.571, 15.82], [8.566, 10.137, 14.687], [4.464, 8.089, 13.738], [7.877, 8.336, 18.52], [0.486, 0.68, 16.144], [2.68, 10.439, 18.634], [1.826, 3.895, 14.935], [2.214, 6.875, 16.288], [4.736, 7.748, 19.417], [7.932, 4.325, 14.106], [4.463, 6.659, 15.758], [5.496, 0.87, 17.682], [1.56, 2.449, 18.101], [6.726, 2.718, 15.99], [3.684, 5.16, 17.736], [3.656, 9.5, 14.497], [0.949, 9.481, 16.119], [4.244, 0.655, 14.471], [6.256, 1.495, 14.288], [7.601, 4.263, 15.818], [9.598, 0.903, 15.214]]}, "run_times": ["melt and quench of 2 cells with the learned potential PET-MAD, 64 runs (164 atoms): 3,118 to 6,490 s each on 4 vCPUs (AMD EPYC).", "r²SCAN relaxation in VASP, 128 runs (164 atoms): 824 to 10,440 s each on 16 vCPUs (AMD EPYC, Intel Xeon).", "HSE06 single point in VASP, 4 runs (164 atoms): 1,146 to 2,116 s each on 16 vCPUs (AMD EPYC)."]}